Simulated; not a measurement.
{"formula": "ZrNi2Si2", "space_group": "I4/mmm", "property": "surface energy and work function", "of": {"face": "(0 0 1)", "terminations": ["Zr, with Si at 1.16 Å beneath it as cut", "Si, with 2 Ni at 1.24 Å beneath it as cut"]}, "method": {"name": "r²SCAN on a slab", "program": "dft", "known_error": "In our r²SCAN tests, work functions were 0.2 eV too low on average and up to 0.7 (37 faces of 16 crystals), and five elements' mean surface energies within 21% of measurement; compounds' are untested."}, "notes": ["The slab has no spin, so any moment that Ni would take up at the face is left out.", "The surface stress is rough: in our test on one face of a metal, it went from 0.8 to 1.9 N/m with the mesh and the thickness.", "The cut breaks 28.4 Zr–Ni (3.05 Å), 28.4 Zr–Si (2.90 Å) and 7.1 Si–Si (2.33 Å) bonds per nm², for the two new faces together.", "The slab's two sides differ, so its energy and stress are their means, and any pair of numbers is in the order of the terminations.", "The slab is bare and stoichiometric. A learned potential (PET-OMat) chose its cut and starting positions, from which r²SCAN relaxed it, with its middle held. A reconstruction may have been missed, and no other thickness was tried."], "values": {"mean_surface_energy_J_per_m2": 2.28, "work_function_eV": [2.8, 4.48], "mean_tensile_surface_stress_averaged_over_directions_N_per_m": -0.6, "outer_atoms_move_out_from_slab_middle_A": [{"Zr": -0.44}, {"Si": -0.06}]}, "structure": {"cell": {"a": 3.752, "c": 9.636}, "sites": [["Zr", "2a", 0, 0, 0], ["Ni", "4d", 0, 0.5, 0.25], ["Si", "4e", 0, 0, 0.3792]], "relaxed_in": "r²SCAN", "starting_structure": "a measured one from the Crystallography Open Database", "slab": {"atoms": 15, "thickness_A": 14.5, "surface_cell": {"a": 3.75, "b": 3.75, "gamma": 90.0}}}, "ground_state": {"method": "r²SCAN", "program": "dft", "energy_above_hull_meV_per_atom": 0, "magnetic_order": "none"}, "notes_on_the_results": {"notes": ["Another cut of this face gives 2.32 J/m²."]}, "run_times": {"this_property": ["The learned potential PET-OMat, first guess at the structure, which DFT may not use (5 atoms): 8 s on 4 vCPUs (AMD EPYC).", "The learned potential PET-OMat, screening and relaxations of candidate slabs, 3 runs (at most 112 atoms): from 23 s (1 face) to 2.1 min (13 faces) on 16 vCPUs (Intel Xeon), summing to 2.9 min.", "r²SCAN relaxation in a fixed cell (30 atoms, 50 k-points, cell with vacuum, 5 steps): 4 s on one H100 GPU.", "r²SCAN relaxation in a fixed cell, 4 runs (cell with vacuum, 5 steps): from 16 s (15 atoms, 100 k-points) to 58 s (40 atoms, 40 k-points) on 16 vCPUs (AMD EPYC), summing to 2.4 min.", "r²SCAN single point (30 atoms, 120 k-points, cell with vacuum): 4 s on one H100 GPU.", "r²SCAN single point, 4 runs: from 29 s (15 atoms, 225 k-points, cell with vacuum) to 47 s (5 atoms, 4,275 k-points) on 4 vCPUs (AMD EPYC), summing to 2.7 min.", "r²SCAN single point, 5 runs: from 26 s (10 atoms, 1,710 k-points) to 59 s (30 atoms, 120 k-points, cell with vacuum) on 16 vCPUs (AMD EPYC), summing to 3.5 min.", "Together these used 2.5 vCPU-hours and 9 s of an H100.", "These runs were for 5 cuts of its faces together."]}}